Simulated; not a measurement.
{"material": "amorphous Sb₁₀Te₇₅Se₁₅", "nominal_atomic_percent": {"Sb": 10.0, "Se": 15.0, "Te": 75.0}, "how_its_cells_were_made": "A learned potential (a NEP) cooled 6 melts of about 100 atoms (starting temperature 1200 K) at 0.7 to 2.1 K/ps, under 0.3 GPa, and another, PET-MAD, annealed them. VASP, in r²SCAN+rVV10 without spin, then relaxed each glass's atoms and volume at 0 K. The melts were cooled under a load, which was chosen to bring six trial glasses near their measured densities. So fast a quench leaves more disorder than a real glass has, and the composition may really crystallise or unmix.", "cell": "Number 2 of 6. One cell's values scatter about the glass's.", "atoms_in_the_cell": {"Sb": 10, "Se": 15, "Te": 75}, "structure": {"method": "A learned potential's quench, last relaxed in r²SCAN+rVV10 by our DFT code.", "cubic_cell_side_angstrom": 15.159, "positions_angstrom": {"Sb": [[12.99, 3.77, 10.88], [13.77, 5.86, 6.26], [0.11, 12.35, 12.81], [12.85, 0.31, 13.0], [6.49, 5.41, 5.38], [10.0, 6.33, 4.31], [7.18, 7.78, 1.84], [6.49, 0.95, 4.22], [14.06, 13.4, 1.49], [5.82, 9.69, 8.19]], "Se": [[11.02, 7.33, 6.61], [0.16, 6.78, 8.95], [4.23, 11.69, 7.69], [0.87, 13.87, 7.97], [7.89, 7.93, 4.57], [14.39, 2.38, 12.53], [12.99, 5.26, 3.79], [10.06, 1.82, 14.3], [11.09, 1.81, 10.59], [4.71, 14.46, 5.36], [13.77, 13.8, 11.14], [14.88, 7.1, 12.87], [14.91, 14.77, 14.51], [1.01, 4.54, 6.07], [8.78, 4.19, 5.13]], "Te": [[4.52, 1.39, 1.78], [11.73, 1.8, 5.21], [9.48, 13.51, 4.49], [3.03, 1.84, 8.67], [5.74, 14.05, 10.9], [13.81, 9.54, 0.66], [12.43, 3.5, 7.42], [0.43, 15.11, 3.08], [0.9, 9.73, 6.51], [13.71, 8.65, 9.63], [0.53, 10.54, 10.44], [12.86, 11.21, 4.13], [7.57, 2.03, 8.95], [9.6, 11.23, 8.2], [6.85, 3.31, 1.72], [0.96, 3.29, 1.35], [5.76, 8.01, 14.06], [0.48, 2.86, 7.91], [5.06, 12.21, 0.52], [4.3, 10.91, 4.49], [3.0, 1.22, 13.11], [0.05, 8.17, 4.44], [8.53, 0.31, 6.37], [9.65, 9.82, 1.5], [0.97, 11.49, 0.95], [6.25, 0.04, 14.62], [10.28, 5.73, 8.53], [2.94, 4.09, 13.82], [7.33, 13.03, 2.54], [4.12, 8.67, 10.22], [10.67, 8.68, 11.44], [11.86, 13.88, 7.49], [5.06, 1.64, 11.28], [6.18, 13.44, 7.18], [4.09, 7.88, 5.96], [2.51, 6.84, 3.8], [11.3, 15.07, 2.77], [5.15, 2.86, 5.82], [3.87, 6.02, 8.13], [9.02, 5.69, 1.0], [9.26, 3.57, 10.9], [14.27, 15.05, 6.56], [10.32, 9.8, 4.21], [8.7, 14.97, 0.92], [3.11, 7.05, 14.94], [11.59, 2.61, 1.23], [8.8, 12.26, 13.15], [8.69, 9.58, 13.43], [1.67, 11.79, 4.87], [2.85, 13.77, 1.68], [8.38, 14.86, 10.19], [13.83, 2.8, 3.5], [2.83, 2.92, 3.53], [7.39, 11.25, 9.96], [6.81, 5.44, 13.44], [12.65, 10.88, 13.69], [0.64, 6.07, 1.37], [10.89, 12.94, 14.87], [4.38, 10.64, 12.22], [11.34, 7.54, 0.82], [4.35, 9.86, 1.94], [7.65, 2.15, 13.18], [11.3, 5.21, 12.75], [1.75, 8.74, 12.92], [12.89, 4.96, 15.03], [0.64, 5.44, 11.22], [2.77, 12.8, 11.32], [7.68, 11.38, 5.77], [1.09, 0.29, 10.04], [8.51, 7.54, 9.81], [12.81, 11.36, 6.9], [11.4, 11.16, 10.45], [4.64, 4.95, 11.77], [6.57, 5.46, 8.48], [5.33, 5.51, 2.47]]}}, "density": {"method": "The volume that VASP's r²SCAN+rVV10 gave after the learned potential's quench.", "known_error": "It was about 4% under the measured density in 32 chalcogenide glasses and films.", "g_per_cm3": 5.71}, "thermal_conductivity": {"method": "Calculated by the harmonic theory of Allen and Feldman, in r²SCAN+rVV10 without spin, by our plane-wave PAW DFT code. That relaxed the cell's atoms again at its volume, to 0.003 eV/Å, and found its force constants by perturbation theory, at 300 eV and Γ. They were interpolated to 4×4×4 wavevectors. The long-ranged forces of the Born charges are left out in this cell, where the filled and empty levels at that k-point, which may be a defect's, lie within 0.5 eV, and the levels there are smeared by 0.05 eV. A mode's diffusivity sums its couplings to the others by the heat flux, and we gave that sum's delta function a Gaussian's standard deviation of 0.27 meV, which is four spacings of the lower half of the modes. The modes have Bose–Einstein statistics, and the structure is frozen at every temperature. Anharmonicity, the long free paths of sound waves, any electrons' heat and a film's interfaces are left out.", "known_error": "It usually reads low, and it failed its check on changes. For about 35 chalcogenide glasses and films at room temperature, it gave a median of about 0.75 of the measured value, and 0.6 to 1.15 for eight in ten. Most bulk selenides read about 0.7, as did Ge₂Sb₂Te₅, the best-measured film, while one laboratory's films and two Te-rich glasses mostly read high. It followed the changes among bulk Ge–Ga–Se glasses, but among like tellurides it did worse than assuming none. Other temperatures are unchecked, and many such glasses soften or crystallise below 600 K.", "cautions": ["Some of these results are doubtful; see the notes after them."], "at_300_k_w_per_m_k": 0.161, "along_x_y_and_z_at_300_k_w_per_m_k": [0.168, 0.169, 0.146], "by_temperature_w_per_m_k": {"100 K": 0.152, "150 K": 0.157, "200 K": 0.159, "250 K": 0.16, "300 K": 0.161, "400 K": 0.161, "500 K": 0.162, "600 K": 0.162}, "notes_on_the_results": {"cautions": ["In this cell, some interpolated modes away from Γ are imaginary, and are left out."]}}, "notes_on_the_results": {"remarks": ["1 of the 6 melts showed Bragg peaks at first, and ended amorphous only when cooled again, faster."]}, "run_times": ["r²SCAN+rVV10 relaxation, perturbation theory and Allen–Feldman sums in our DFT code (100 atoms): 3,089 s on 16 vCPUs (AMD EPYC)."]}